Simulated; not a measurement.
{"formula": "CuPdCl6", "space_group": "C2/m", "property": "altermagnetism and spin splitting", "method": {"name": "r²SCAN+U+rVV10 (U = 3 eV on Cu)", "program": "dft", "known_error": "Its classing of a given order agreed with a second analysis for all 137 antiferromagnets in our tests, so it is as sure as the calculated order and structure."}, "notes": ["In the calculated order, spins are opposed in half of the Cu–Cu pairs at 5.89 Å and in half at 6.12 Å. The real crystal's pattern can be another.", "The remaining notes are on the crystal's structure and ground state.", "In our tests on five chlorides and bromides, the gap in r²SCAN with a U was up to 1.5 eV too narrow.", "r²SCAN+U+rVV10 can choose the wrong magnetic order, or give one to a crystal that really has none.", "Where Cu is beyond divalent, the gap and the moments can be false: r²SCAN with a U gave both to LaCuO₃, whose films are paramagnetic metals (Wang et al., arXiv:2504.07369, 2025)."], "values": {"is_altermagnet": false, "largest_spin_moment_within_a_sphere_μB": 0.57}, "structure": {"cell": {"a": 6.12, "b": 10.059, "c": 6.117, "beta": 112.67}, "sites": [["Cu", "2a", 0, 0, 0], ["Pd", "2d", 0, 0.5, 0.5], ["Cl", "4i", 0.272, 0, 0.7289], ["Cl", "8j", 0.2455, 0.1563, 0.246]], "relaxed_in": "r²SCAN+U+rVV10 (U = 3 eV on Cu)", "starting_structure": "a calculated one from the Alexandria database"}, "ground_state": {"method": "r²SCAN+U+rVV10", "program": "dft", "energy_above_hull_meV_per_atom": 24, "magnetic_order": "antiferromagnetic"}, "notes_on_the_results": {"notes": ["It isn't an altermagnet, since a translation takes one spin's atoms to the other's, which makes the two spins' bands the same at every k-point. None of the orders that were searched is one."]}}